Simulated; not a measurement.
{"formula": "NaAgMoO4", "space_group": "Pnma", "property": "relaxed structure and formation energy", "method": {"name": "r²SCAN", "program": "dft", "known_error": "On oxides and halides in our tests, it missed measured formation enthalpies by 0.07 eV per atom and volumes by 1% on average. Its competing phases and elements may have used any of our builds. Put on one zero, their energies agreed within 0.13 meV per atom in nine of ten, but about one magnetic run in fifty ended in another state."}, "notes": ["A learned potential took the relaxation's first steps, and DFT finished it. No distortion of lower symmetry was looked for, except any that an order of spins or orbitals brings, so the crystal may be unstable against one.", "The hull is built from a list of measured and predicted phases of these elements, in the same method. Most of those were relaxed by a learned potential and then loosely by DFT, which in a few left the potential's cell as it was.", "In our tests the cohesive energies of 22 transition metals missed by 0.4 eV per atom on average, and a compound carries its elements' errors in proportion.", "A label such as O1 counts that element's sites, in the structure's order.", "The formation energy is relative to bcc Na, fcc Ag, bcc Mo and O₂ molecules.", "r²SCAN puts Cu's and Ag's filled d levels too high, so such a compound's gap is typically 0.8 to 1.5 eV too narrow, and can close."], "structure": {"cell": {"a": 10.315, "b": 7.08, "c": 5.582}, "sites": [["Na", "4a", 0, 0, 0], ["Ag", "4c", 0.1355, 0.25, 0.4987], ["Mo", "4c", 0.3165, 0.25, 0.0143], ["O", "4c", 0.1458, 0.25, 0.0706], ["O", "4c", 0.3561, 0.25, 0.7057], ["O", "8d", 0.1163, 0.5471, 0.6515]], "relaxed_in": "r²SCAN", "before_relaxation": {"source": "a calculated one from the Open Quantum Materials Database", "space_group": "Pnma", "cell": {"a": 10.288, "b": 7.081, "c": 5.514}, "sites": [["Na", "4a", 0, 0, 0], ["Ag", "4c", 0.1379, 0.25, 0.4896], ["Mo", "4c", 0.3168, 0.25, 0.0032], ["O", "4c", 0.1437, 0.25, 0.0609], ["O", "4c", 0.3582, 0.25, 0.687], ["O", "8d", 0.1156, 0.5452, 0.6448]]}}, "values": {"formation_energy_eV_per_atom": -1.774, "energy_above_hull_meV_per_atom": 3, "cohesive_energy_eV_per_atom": 4.77, "band_gap_eV": 2.77, "gap_is_direct": false, "least_direct_gap_eV": 2.87, "density_g_per_cm3": 4.74, "volume_Å3_per_atom": 14.56, "magnetic_order": "none", "dimensions_of_bonding": 3, "is_polar": false, "nearest_neighbours_Å": {"Mo–O": 1.77, "Ag–O": 2.28, "Na–O": 2.31}, "neighbours": {"Na": "6 O (2 at 2.31, 2 at 2.36 and 2 at 2.58 Å) [NaO₆ octahedron, uneven bonds, angles 85 to 95°]", "Ag": "4 O (2 at 2.28, 1 at 2.39 and 1 at 2.55 Å) [AgO₄, with angles of 85, 112, 114 and 135°]", "Mo": "4 O (3 at 1.77 and 1 at 1.79 Å) [MoO₄ tetrahedron]", "O1": "1 Mo at 1.79 Å, 2 Na at 2.36 Å and 1 Ag at 2.39 Å", "O2": "1 Mo at 1.77 Å, 1 Ag at 2.55 Å and 2 Na at 2.58 Å", "O3": "1 Mo at 1.77 Å, 1 Ag at 2.28 Å and 1 Na at 2.31 Å"}, "shortest_distances_of_other_pairs_Å": {"Ag–Mo": 3.29, "Na–Na": 3.54, "Na–Ag": 3.58, "Na–Mo": 3.71}, "lowest_mixture_of_other_formulas": [{"formula": "Ag2MoO4", "space_group": "Fd-3m", "share_of_atoms": 0.5, "formation_energy_eV_per_atom": -1.314, "structure_is_from": "the Materials Project"}, {"formula": "Na2MoO4", "space_group": "Fd-3m", "share_of_atoms": 0.5, "formation_energy_eV_per_atom": -2.239, "structure_is_from": "the Materials Project"}], "energy_above_that_mixture_meV_per_atom": 3}, "notes_on_the_results": {"notes": ["Through its 6 O, Na shares edges with 2 Na, and corners with 6 Ag and 6 Mo. Through its 4 O, Ag shares corners with 6 Na and 4 Mo. Through its 4 O, Mo shares corners with 6 Na and 4 Ag.", "Another structure of this formula, one from our own calculations in space group Imma, lies 3 meV per atom below the crystal, which counts as a tie, and its volume is about 5% smaller.", "No moments survive from a start with parallel spins.", "The band gap is indirect, from the zone-boundary point k = (0, 0.5, 0.5) to Γ. The least direct gap lies at Γ. Here k is in the reciprocal axes of the conventional cell."]}, "run_times": {"relaxation_and_ground_state": ["The learned potential PET-MAD, first guess at the structure, which DFT may not use (28 atoms): 18 s on 4 vCPUs (AMD EPYC).", "r²SCAN single point (28 atoms, 24 k-points, spin-polarised): 36 s on 4 vCPUs (AMD EPYC).", "r²SCAN single point (28 atoms, 96 k-points): 14 s on 16 vCPUs (AMD EPYC).", "r²SCAN relaxation (28 atoms, 24 k-points, 5 steps): 12 s on 16 vCPUs (AMD EPYC).", "r²SCAN single point with band energies (28 atoms, 24 k-points, bands at 52 k-points): 17 s on 16 vCPUs (AMD EPYC).", "r²SCAN single point with band energies (28 atoms, 24 k-points, bands at 8 k-points): 21 s on 4 vCPUs (AMD EPYC).", "Together these used 16 vCPU-minutes."]}}